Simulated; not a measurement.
{"formula": "Sc3Mn7B2", "space_group": "R-3m", "property": "relaxed structure and formation energy", "method": {"name": "r²SCAN", "program": "dft", "known_error": "On magnetic metals in our tests, it missed measured formation enthalpies by 0.08 eV per atom and volumes by 2% on average. Its competing phases and elements may have used any of our builds. Put on one zero, their energies agreed within 0.13 meV per atom in nine of ten, but about one magnetic run in fifty ended in another state."}, "notes": ["A learned potential took the relaxation's first steps, and DFT finished it. No distortion of lower symmetry was looked for, except any that an order of spins or orbitals brings, so the crystal may be unstable against one.", "The hull is built from a list of measured and predicted phases of these elements, in the same method. Most of those were relaxed by a learned potential and then loosely by DFT, which in a few left the potential's cell as it was.", "In our tests the cohesive energies of 22 transition metals missed by 0.4 eV per atom on average, and a compound carries its elements' errors in proportion.", "The states at the Fermi level are averaged over about 0.1 eV.", "A label such as Sc1 counts that element's sites, in the structure's order.", "The formation energy is relative to hcp Sc (ferromagnetic in r²SCAN, unlike the real metal; the moments lower that metal by about 40 meV per Sc atom), antiferromagnetic δ-Mn (lower in r²SCAN than its usual form) and α-rhombohedral B.", "Our list of phases has no other structure of this formula, so none was compared.", "r²SCAN can give a metal moments that are too large, or that the real one lacks, and can choose the wrong order.", "r²SCAN's large moments on Mn made several metals' volumes over 5% too large in our tests."], "caution": "Some of these results are doubtful; see the notes after them.", "structure": {"cell": {"a": 5.172, "c": 21.52}, "sites": [["Sc", "3a", 0, 0, 0], ["Sc", "6c", 0, 0, 0.141], ["Mn", "3b", 0, 0, 0.5], ["Mn", "18h", 0.1641, 0.8359, 0.2634], ["B", "6c", 0, 0, 0.3356]], "relaxed_in": "r²SCAN", "before_relaxation": {"source": "a calculated one from the Alexandria database", "space_group": "R-3m", "cell": {"a": 5.066, "c": 20.827}, "sites": [["Sc", "3a", 0, 0, 0], ["Sc", "6c", 0, 0, 0.1422], ["Mn", "3b", 0, 0, 0.5], ["Mn", "18h", 0.1659, 0.8341, 0.2611], ["B", "6c", 0, 0, 0.3338]]}}, "values": {"formation_energy_eV_per_atom": -0.231, "energy_above_hull_meV_per_atom": 72, "cohesive_energy_eV_per_atom": 4.15, "band_gap_eV": 0.0, "states_at_fermi_level_per_eV_per_atom": 0.61, "unenhanced_sommerfeld_coefficient_mJ_per_K2_per_mol_of_atoms": 1.43, "density_g_per_cm3": 5.41, "volume_Å3_per_atom": 13.85, "magnetic_order": "antiferromagnetic", "kind_of_order_is_decided_in_this_method": true, "net_moment_μB_per_formula_unit": 0.0, "dimensions_of_bonding": 3, "is_polar": false, "nearest_neighbours_Å": {"Mn–B": 2.1, "Mn–Mn": 2.55, "Sc–B": 2.99, "Sc–Mn": 2.99}, "neighbours": {"Sc1": "6 B at 2.99 Å, 12 Mn at 2.99 Å and 2 Sc at 3.03 Å", "Sc2": "12 Mn (6 at 3.00, 3 at 3.02 and 3 at 3.04 Å) and 4 Sc (1 at 3.03 and 3 at 3.18 Å)", "Mn1": "6 Mn at 2.58 Å and 6 Sc at 3.04 Å [icosahedron]", "Mn2": "2 B at 2.10 and 2.14 Å (90° apart), 6 Mn (5 at 2.55 to 2.63 and 1 at 3.01 Å) and 5 Sc (2 at 2.99, 2 at 3.00 and 1 at 3.02 Å)", "B": "6 Mn (3 at 2.10 and 3 at 2.14 Å) and 3 Sc at 2.99 Å"}, "lowest_mixture_of_other_formulas": [{"formula": "Sc6Mn23", "space_group": "Fm-3m", "share_of_atoms": 0.659, "formation_energy_eV_per_atom": -0.098, "structure_is_by_analogy": true}, {"formula": "ScB2", "space_group": "P6/mmm", "share_of_atoms": 0.25, "formation_energy_eV_per_atom": -0.903, "structure_is_from": "the Materials Project"}, {"formula": "ScMn2", "space_group": "Fd-3m", "share_of_atoms": 0.091, "formation_energy_eV_per_atom": -0.138, "structure_is_by_analogy": true}], "energy_above_that_mixture_meV_per_atom": 72}, "notes_on_the_results": {"notes": ["In its magnetic order, a distortion strains the crystal by up to 0.9% and shifts atoms by up to 0.08 Å, which is averaged out in the structure that is given."]}, "run_times": {"relaxation_and_ground_state": ["The learned potential PET-OMat, first guess at the structure, which DFT may not use (12 atoms): 11 s on 4 vCPUs (AMD EPYC).", "r²SCAN single point, 3 runs (12 atoms, spin-polarised): from 39 s (245 k-points, light settings) to 3.0 min (108 k-points) on 4 vCPUs (AMD EPYC), summing to 4.3 min.", "r²SCAN relaxation, 4 runs (spin-polarised): from 26 s (12 atoms, 256 k-points, 9 steps) to 79 s (24 atoms, 120 k-points, 7 steps) on 16 vCPUs (AMD EPYC), summing to 3.9 min.", "r²SCAN single point, 6 runs (12 atoms, spin-polarised, light settings): from 20 s (245 k-points) to 32 s (320 k-points) on 4 vCPUs (AMD EPYC), summing to 2.4 min.", "r²SCAN single point, 25 runs (spin-polarised): from 8 s (12 atoms, 392 k-points, light settings) to 65 s (24 atoms, 288 k-points) on 16 vCPUs (AMD EPYC), summing to 10 min.", "r²SCAN single point with band energies (24 atoms, 288 k-points, bands at 225 k-points, spin-polarised): 1.9 min on 16 vCPUs (AMD EPYC).", "Together these used 4.8 vCPU-hours."]}}